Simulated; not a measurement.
{"formula": "Al0.75Mo0.25N", "space_group": "P6_3mc", "property": "random alloy", "of": {"alloy": "Al1-xMoxN", "x": 0.25}, "method": {"name": "r²SCAN on a special quasirandom cell of 64 atoms, at 0 K and without the entropy of mixing; the gap is HSE06's without spin–orbit coupling, from that cell's highest filled level to its lowest empty one", "program": "The DFT code, and icet 4.0 for the arrangement", "known_error": "We have no test on such magnets, and in our tests on 44 magnetic insulators of 3d metals HSE06 missed the measured gap by 0.7 eV on average."}, "notes": ["The gap is that of one small arrangement, whose outermost levels may lie on a few atoms, so it can differ in a larger cell.", "Without a U, r²SCAN's gap in a compound with moments on an open d shell can be several times too narrow, or missing.", "HSE06 can hold up the moments of an open d shell, and open a false gap in a compound that is really a metal, or make a real gap far too wide.", "The distances are means over each shared site's 4 nearest atoms.", "The formation energy is relative to fcc Al, bcc Mo and N₂ molecules."], "caution": "Some of these results are doubtful; see the notes after them.", "structure": {"cell": {"a": 3.171, "c": 5.108}, "sites": [[{"Al": 0.75, "Mo": 0.25}, "2b", "1/3", "2/3", 0], ["N", "2b", "1/3", "2/3", 0.3778]], "relaxed_in": "r²SCAN", "starting_structure": "one between the relaxed AlN and MoN, both begun in the structure of AlN, which is a measured one from the Crystallography Open Database"}, "values": {"band_gap_eV": 1.09, "mixing_energy_meV_per_atom": 168.0, "interaction_parameter_eV_per_shared_site": 1.792, "formation_energy_eV_per_atom": -1.11, "net_spin_moment_μB_per_atom": 0.03, "mean_sizes_of_spin_moments_in_atomic_spheres_μB": {"Mo": 0.21}, "density_g_per_cm3": 4.35, "volume_Å3_per_atom": 11.11, "volume_above_vegards_law_percent": 3.1, "mean_nearest_neighbour_distances_Å": {"Al–N": 1.9, "Mo–N": 2.09}}, "ground_state": {"method": "r²SCAN", "program": "dft", "energy_above_hull_meV_per_atom": 250}, "notes_on_the_results": {"notes": ["MoN keeps this space group, but differs much from AlN in its atoms' places or its cell's shape, and the mixing energy and Vegard's law are taken from that form.", "Among measured and predicted phases the hull is of AlN (P6_3mc), Mo5N6 (P6_3/mcm) and Mo, and lies 82 meV per atom below those end members.", "Neither end member was found to have moments, and the cell was started with parallel spins on Mo. Another cell, which was started without spin, gave a mixing energy of 170.0 meV per atom, at x = 0.25. No other start was tried, so a lower state may exist.", "Of its spins, 1 of the 3 on Mo ended against the net moment, and 1 of the 3 on Mo had turned over.", "Two Mo atoms in the cell lie only 2.34 Å apart, against 2.95 for the nearest two of Al, so its values may be those of bonded pairs.", "The structure is the supercell's average, in AlN's symmetry, and the atoms lie up to 0.50 Å from its sites. A learned potential took the relaxation's first steps, and DFT finished it."]}, "run_times": {"this_property": ["r²SCAN single point, 2 runs (4 atoms): 4 s (320 k-points, spin-polarised) and 5 s (1,152 k-points) on 4 vCPUs (Intel Xeon).", "r²SCAN relaxation (4 atoms, 320 k-points, 5 steps): 5 s on 4 vCPUs (Intel Xeon).", "r²SCAN single point with band energies, 2 runs (4 atoms, 320 k-points): 6 s (bands at 129 k-points) and 6 s (bands at 3 k-points) on 4 vCPUs (Intel Xeon).", "The learned potential PET-MAD, first guess at the structure, which DFT may not use (4 atoms): 18 s on 4 vCPUs (AMD EPYC).", "r²SCAN single point, 10 runs: from 4 s (4 atoms, 864 k-points, light settings) to 29 s (8 atoms, 432 k-points, spin-polarised, light settings) on 4 vCPUs (Intel Xeon), summing to 2.0 min.", "r²SCAN single point, 2 runs (64 atoms, 5×5×5 k-mesh): 2.9 min (spin-polarised) and 3.0 min on 16 vCPUs.", "r²SCAN relaxation, 5 runs (4 atoms, spin-polarised): from 17 s (405 k-points, 4 steps) to 35 s (864 k-points, 10 steps) on 4 vCPUs (Intel Xeon), summing to 2.3 min.", "r²SCAN relaxation, 3 runs: from 16 s (4 atoms, 5,324 k-points, 6 steps) to 6.9 min (64 atoms, 4×4×4 k-mesh, spin-polarised, 6 steps) on 16 vCPUs (Intel Xeon), summing to 11 min.", "r²SCAN single point with band energies (4 atoms, 1,183 k-points, bands at 330 k-points): 9 s on 4 vCPUs (Intel Xeon).", "r²SCAN single point with band energies, 3 runs (64 atoms, 5×5×5 k-mesh, spin-polarised): from 4.7 min (bands at 132 k-points) to 9.6 min (bands at 30 k-points) on 16 vCPUs, summing to 20 min.", "The learned potential PET-OMat, relaxations of the shaken end members, with the choice of their supercell (64 atoms): 38 s on 4 vCPUs (AMD EPYC).", "icet and the learned potential PET-OMat, search for a special quasirandom structure, and its relaxation to start DFT from (64 atoms): 28 s on 4 vCPUs (Intel Xeon).", "r²SCAN relaxation, unconverged, 2 runs (64 atoms, 4×4×4 k-mesh, 6 steps): 2.8 min and 12 min (spin-polarised) on 16 vCPUs (Intel Xeon).", "HSE06 single point with band energies (64 atoms, 12 k-points, bands at 6 k-points, spin-polarised): 7.7 min on 32 vCPUs (Intel Xeon).", "Together these used 18 vCPU-hours.", "Its runs, timed or not, include those on its pure end members."]}}